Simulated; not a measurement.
{"formula": "CaNbSbO6", "space_group": "P-31c", "property": "relaxed structure and formation energy", "method": {"name": "r²SCAN", "program": "dft", "known_error": "On oxides and halides in our tests, it missed measured formation enthalpies by 0.07 eV per atom and volumes by 1% on average. Its competing phases and elements may have used one too. Put on one zero, their energies agreed within 0.13 meV per atom in nine of ten, but about one magnetic run in fifty ended in another state."}, "notes": ["A learned potential took the relaxation's first steps, and DFT finished it. No distortion of lower symmetry was looked for, except any that an order of spins or orbitals brings, so the crystal may be unstable against one.", "The values with spin–orbit coupling rest on a further run, with no atom moved. All the others leave it out.", "The hull is built from a list of measured and predicted phases of these elements, in the same method. Most of those were relaxed by a learned potential and then loosely by DFT, which in a few left the potential's cell as it was.", "In our tests the cohesive energies of 22 transition metals missed by 0.4 eV per atom on average, and a compound carries its elements' errors in proportion.", "The formation energy is relative to fcc Ca, bcc Nb, rhombohedral Sb and O₂ molecules.", "Our list of phases has no other structure of this formula, so none was compared.", "In a wide-gap oxide of Ti, V, Nb, Ta, Mo or W, the gap in r²SCAN is typically 0 to 15% below the measured edge of absorption, by our tests."], "structure": {"cell": {"a": 5.291, "c": 9.946}, "sites": [["Ca", "2b", 0, 0, 0], ["Nb", "2c", "1/3", "2/3", 0.25], ["Sb", "2d", "2/3", "1/3", 0.25], ["O", "12i", 0.0016, 0.3717, 0.6413]], "relaxed_in": "r²SCAN", "before_relaxation": {"source": "a calculated one from the Alexandria database", "space_group": "P-31c", "cell": {"a": 5.361, "c": 10.096}, "sites": [["Ca", "2b", 0, 0, 0], ["Nb", "2c", "1/3", "2/3", 0.25], ["Sb", "2d", "2/3", "1/3", 0.25], ["O", "12i", 0.002, 0.3716, 0.6411]]}}, "values": {"formation_energy_eV_per_atom": -2.53, "energy_above_hull_meV_per_atom": 68, "cohesive_energy_eV_per_atom": 5.65, "band_gap_eV": 3.36, "gap_is_direct": false, "least_direct_gap_eV": 3.41, "density_g_per_cm3": 4.83, "volume_Å3_per_atom": 13.4, "magnetic_order": "none", "formation_energy_with_spin_orbit_eV_per_atom": -2.526, "band_gap_with_spin_orbit_eV": 3.36, "least_direct_gap_with_spin_orbit_eV": 3.4, "dimensions_of_bonding": 3, "is_polar": false, "nearest_neighbours_Å": {"Sb–O": 1.99, "Nb–O": 2.0, "Ca–O": 2.41}, "neighbours": {"Ca": "6 O at 2.41 Å [CaO₆ octahedron]", "Nb": "6 O at 2.00 Å [NbO₆ octahedron, angles 80 to 94°]", "Sb": "6 O at 1.99 Å [SbO₆ octahedron, angles 80 to 94°]", "O": "1 Sb at 1.99 Å, 1 Nb at 2.00 Å (Sb–O–Nb 100°) and 1 Ca at 2.41 Å"}, "shortest_distances_of_other_pairs_Å": {"Nb–Sb": 3.05, "Ca–Nb": 3.94, "Ca–Sb": 3.94}, "lowest_mixture_of_other_formulas": [{"formula": "CaNb2O6", "space_group": "Pbcn", "share_of_atoms": 0.5, "formation_energy_eV_per_atom": -3.127, "structure_is_from": "the Materials Project"}, {"formula": "CaSb2O6", "space_group": "P-31m", "share_of_atoms": 0.5, "formation_energy_eV_per_atom": -2.07, "structure_is_from": "the Materials Project"}], "energy_above_that_mixture_meV_per_atom": 68}, "notes_on_the_results": {"notes": ["Through its 6 O, Ca shares corners with 6 Nb and 6 Sb. Through its 6 O, Nb shares edges with 3 Sb, and corners with 6 Ca. Through its 6 O, Sb shares edges with 3 Nb, and corners with 6 Ca.", "No moments survive from a start with parallel spins.", "The band gap is indirect, from a point near k = (0.51, −0.25, 0.44) to Γ. The least direct gap lies at Γ. Here k is in the reciprocal axes of the conventional cell."]}, "run_times": {"relaxation_and_ground_state": ["The learned potential PET-MAD, first guess at the structure, which DFT may not use (18 atoms): 13 s on 4 vCPUs (AMD EPYC).", "r²SCAN single point, 3 runs (18 atoms): from 8 s (32 k-points) to 15 s (196 k-points) on 4 vCPUs (AMD EPYC), summing to 36 s.", "r²SCAN relaxation (18 atoms, 48 k-points, 5 steps): 13 s on 4 vCPUs (AMD EPYC).", "r²SCAN single point with band energies (18 atoms, 48 k-points, bands at 52 k-points): 7 s on 16 vCPUs (AMD EPYC).", "r²SCAN single point with band energies (18 atoms, 48 k-points, bands at 27 k-points): 14 s on 4 vCPUs (AMD EPYC).", "r²SCAN+SOC single point with band energies (18 atoms, 32 k-points, bands at 11 k-points): 12 s on 16 vCPUs (AMD EPYC).", "Together these used 10 vCPU-minutes."]}}